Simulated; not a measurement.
{"what": "Modifying a surface, as before an etch: NH₂ replaced by Br, on GaN(10-10), with one NH₂ on each top Ga and one H on each top N", "coverage": "2 exchanges in the cell, which is 2.0 per nm², or 1/3 for each (1×1) cell of the unreconstructed face", "series": "The coverage changes, through 1, 2, 4 and 6 in the cell.", "method": "Plane-wave PAW DFT in our DFT code, with a smooth cutoff centred on 570 eV, a Γ-centred 2×2 mesh, a dipole correction, and Gaussian smearing of 0.02 eV, extrapolated to zero. Slabs and gases were relaxed in r²SCAN+rVV10. RPBE, rev-vdW-DF2 and HSE06 are single points on the r²SCAN+rVV10 structures and lattice, and of those only rev-vdW-DF2 has dispersion. The cell keeps the untreated lattice, so a modified layer can be strained. Energies have no zero-point, thermal or spin–orbit terms, and none is a barrier. Each slab's energy had a search for lower electronic states, spin-polarised ones included (a lighter one in HSE06). Each gas is the lowest of a few shapes, in each functional's own lowest spin, which needn't be the measured ground state.", "starting_surface": "Ga₄₈H₃₆N₆₀, over 98.6 Å². The slab was cut from the bulk crystal, with 4 bilayers and the same ending on its back. That and the lowest 2 bilayers are held. The best arrangements from annealing with the learned potential PET-MAD-S were at most 0.01 eV lower in DFT.", "search": "Basin hopping with short anneals, on the learned potentials PET-MAD-XS and PET-MAD-S (1.6), which have no spin, tried 5,469 structures, with the added atoms on the surface, in its bonds and beneath it. The lowest structures on like materials and with other added elements were also tried here, first on a learned potential. The surface's own atoms could move, but none was added or lost beyond the exchange, which fixes only the net composition. A structure didn't count if a molecule had come off (but for a hydride that hydrogen bonds hold), if two like added atoms had bonded, if one lay among the held atoms, or if it stood over 6 Å above the starting top. DFT calculated 12 of them and relaxed 7, with PET-MAD-S choosing the optimiser's steps. The lowest in this cell needn't be the real surface's form, nor one that it can reach.", "known_errors": "This surface's values haven't been checked against measurements. On elemental metals, r²SCAN+rVV10 overbound 14 measured adatoms by a mean 12% of their bonds (0.41 eV), and RPBE erred by 5%. Against nine measured enthalpies of reactions among main-group gases, the bare electronic energies were off by a mean 2% (0.16 eV) in r²SCAN+rVV10, 8% in RPBE, 5% in rev-vdW-DF2 and 2% in HSE06. Against four of tungsten's fluorides, which also lack spin–orbit coupling, r²SCAN+rVV10 overbound by a mean 7% (0.9 eV). Removal energies haven't been checked against measurements, and aren't etch rates. They can jump by several eV between coverages, with how well the hole heals. Of about 1,600 whose remaining atoms another calculation also reached, a fifth were over 10% lower with the rest in its lowest known form. RPBE's removal energies can be far below the others'. In one test each on Si, TiN and HfO₂, relaxing the slabs in RPBE at its own volume raised them by 1, 5 and 19% (up to 0.65 eV), which closed under a fifth of that difference. A second search, twice as hard and from another seed, ended over 0.05 eV a cell above or below the first in 3 of 78 plain overlayers, and in 33 of 76 rebuilt layers. Those 33 differed by a median 3% of the mean reaction energy (0.04 eV), and four by over 10%. On the same structures and one k-point, VASP differed from our DFT code by a mean 0.7% in both 173 reaction energies (0.01 eV) and 100 removal energies (0.03 eV).", "lowest_structure_in_r²SCAN+rVV10": "The added atoms lie on the surface, and break none of its back bonds.", "reaction_energies_eV (negative is downhill)": [{"reaction": "NH₂(surface) + HBr(g) → Br(surface) + NH₃(g)", "mean_from_the_starting_surface": {"r²SCAN+rVV10": -1.2, "RPBE": -1.07, "rev-vdW-DF2": -1.13, "HSE06": -1.17}, "methods_on_its_sign": "they agree", "mean_from_1_to_2_in_the_cell": {"r²SCAN+rVV10": -1.18, "RPBE": -1.07, "rev-vdW-DF2": -1.12, "HSE06": -1.16}}, {"reaction": "NH₂(surface) + 1/2 Br₂(g) → Br(surface) + 1/2 N₂(g) + H₂(g)", "mean_from_the_starting_surface": {"r²SCAN+rVV10": -0.73, "RPBE": -0.75, "rev-vdW-DF2": -0.73, "HSE06": -0.6}, "methods_on_its_sign": "they agree"}], "the_modified_layer": {"about": "All in r²SCAN+rVV10, as means over each group. For the surface's own atoms, two numbers are the values before and after the modification. Bonds are judged by distance. A back bond joins two of the starting surface's atoms, other than H and terminal groups, and counts as broken once it's 25% longer or another atom has gone into it. ICOHP (more negative for a stronger covalent bond, and not a bond energy) and the bond order ICOBI come from our DFT code's own, still provisional projection, and compare only between bonds of the same elements. Bader's charges are left out where their basins are in doubt. Löwdin's depend on the projection, and show only trends.", "added_atoms": [{"atoms": "2 Br, bonded to 1 Ga", "height_over_those_Å": 2.3, "Bader_charge_e": -0.59, "Löwdin_charge_e": -0.26, "Br–Ga": {"length_Å": 2.371, "ICOHP_eV": -5.75, "ICOBI": 0.79}}], "lowest_and_highest_added_atom_over_the_starting_top_Å": [-0.23, -0.23], "mean_distance_to_the_nearest_like_added_atom_Å": {"Br": 5.93}, "the_surface's_atoms": [{"atoms": "2 Ga, bonded to 1 Br of the added atoms", "rise_Å": -0.06, "Bader_charge_e": [1.69, 1.62], "change_of_Löwdin_charge_e": -0.11, "back_bonds_an_atom": {"before": 3.0, "kept": 3.0}, "kept_back_bonds": {"to": "N", "length_Å": [1.954, 1.929], "ICOHP_eV": [-5.46, -5.71], "ICOBI": [0.643, 0.681]}}], "broken_back_bonds_in_the_cell": 0}, "levels_eV": {"about": "The edges are the highest filled and lowest empty levels on the mesh, from the vacuum over the top face. The whole slab's are often states of its untreated back, so the upper half's take only levels with a third or more of their weight above about the starting slab's middle, and can jump by 1 eV or more as a level crosses that share. They are a thin slab's, which may be surface states, and aren't the bulk's ionisation energy or electron affinity.", "edges": {"r²SCAN+rVV10": {"before": {"whole_slab": [-5.07, -2.49], "upper_half": [-5.35, -2.49]}, "after": {"whole_slab": [-5.93, -3.32], "upper_half": [-6.05, -3.32]}}, "HSE06": {"before": {"whole_slab": [-5.7, -2.14], "upper_half": [-5.94, -2.14]}, "after": {"whole_slab": [-6.57, -2.98], "upper_half": [-6.69, -2.98]}}}, "rise_of_the_vacuum_level_over_the_held_atoms'_potential": {"r²SCAN+rVV10": 0.86, "RPBE": 0.83, "rev-vdW-DF2": 0.82, "HSE06": 0.87}}, "other_structures": {"others_that_r²SCAN+rVV10_relaxed_to_within_0.01_to_0.2_eV_a_cell": 2, "some_with_other_sites_or_bonds (which needn't be the next lowest)": [{"r²SCAN+rVV10_energy_above_this_one_eV_a_cell": 1.45, "added_atoms": "2 Br bonded to 1 Ga. Broken bonds of the surface's own: 2. New ones: 2."}]}, "structure": {"about": "Relaxed in r²SCAN+rVV10, in Cartesian Å, and without its 96 deepest atoms.", "cell": [[10.845, 0.0, 0.0], [-4.937, 9.095, 0.0], [0.0, 0.0, 34.0]], "added": ["Br 3.31 4.16 15.83", "Br 8.49 0.99 15.83"], "others": ["H -2.49 7.39 16.06", "H 5.67 5.26 16.00", "H 0.00 8.71 15.97", "H -0.15 2.02 15.86", "H 1.28 2.81 15.82", "H 1.59 8.69 15.75", "H -0.97 7.05 15.58", "H 7.22 5.70 15.58", "N 0.72 8.37 15.34", "N -1.95 6.93 15.34", "N 0.64 2.24 15.27", "N 6.34 5.31 15.25", "H 4.67 8.05 14.45", "H 4.34 2.00 14.44", "H -0.97 5.04 14.44", "H 1.82 6.56 14.43", "H 1.50 0.58 14.40", "H 7.08 3.60 14.39", "Ga 0.19 2.99 13.63", "Ga 5.80 6.01 13.61", "Ga 0.49 9.05 13.60", "Ga -2.29 7.56 13.60", "Ga 8.21 1.52 13.53", "Ga 2.96 4.55 13.53", "N 4.84 7.73 13.49", "N -0.75 4.71 13.49", "N 4.50 1.68 13.48", "N 1.71 0.16 13.47", "N 2.02 6.25 13.47", "N 7.30 3.21 13.46", "N 7.12 0.19 12.65", "N 9.91 1.71 12.64", "N 1.87 3.23 12.64", "N 4.66 4.75 12.63", "N -0.61 7.78 12.61", "Ga 3.12 7.59 12.61", "Ga 10.84 0.00 12.61", "N -3.39 6.27 12.61", "Ga 2.78 1.52 12.61", "Ga 0.30 6.08 12.61", "Ga 5.57 3.05 12.61", "Ga -2.47 4.57 12.60"]}, "run_times": ["r²SCAN+rVV10 relaxation of the starting surface in our DFT code, with other functionals' single points (144 atoms): 1,325 s on 16 vCPUs (Intel Xeon).", "r²SCAN+rVV10 relaxations of a gas in our DFT code, with other functionals' single points, 5 runs (2 to 4 atoms): 29 to 321 s each on 8 vCPUs (AMD EPYC).", "r²SCAN+rVV10 relaxations with the treatment undone, in our DFT code (144 atoms): 606 s on 16 vCPUs (AMD EPYC).", "HSE06 single points in our DFT code, from r²SCAN+rVV10's states, 2 runs (140 to 144 atoms): 46 to 49 s each on one H100.", "basin hopping on the learned potentials PET-MAD-XS and PET-MAD-S (1.6), 2 runs (140 atoms): 1,306 to 1,383 s each on 16 vCPUs (Intel Xeon).", "r²SCAN+rVV10 relaxations of a coverage's candidates in our DFT code, with other functionals' single points (140 atoms): 1,369 s on 16 vCPUs (AMD EPYC).", "relaxations with a learned potential, and not DFT, 2 runs (140 atoms): 1 s each on one shared H100.", "a look for atoms to remove, on the learned potential PET-MAD-S (1.6): 2 s on 16 vCPUs (Intel Xeon)."]}